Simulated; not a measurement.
{"fragment": "HCHO", "formula": "CH2O", "face": "NiSi(010)", "about": "Part of a network of reactions for the thermal atomic layer deposition of NiSi on itself. The slab was cut from the crystal at rev-vdW-DF2's lattice (a = 5.156, b = 3.364, c = 5.600 Å), and is 6.7 Å thick, with its lowest 40% of atoms held and Ni and Si outermost. In rev-vdW-DF2 its surface energy is 16% above that of the lowest face that was tried, (111), at chemical potentials midway between those of the film's equilibria with its two neighbouring solids. In rev-vdW-DF2's tests of this slab with Cl, CO and an adatom, a finer k-mesh than the energies' moved an energy of adsorption by up to 0.01 eV (0.9%), a wider cell (where the site was the same) by 0.05 eV (3.9%), and more held layers by 0.03 eV (2.3%), where the percentages are of those energies' mean size. Large adsorbates in the wide cell also shift the top atoms sideways, by up to 0.5 Å, which those tests don't cover. ", "method": "Plane-wave PAW DFT. rev-vdW-DF2 made the structures and vibrations, from starts that learned potentials proposed, and r²SCAN+rVV10, optB88-vdW and RPBE are single points on those structures. optB88-vdW is close kin to rev-vdW-DF2, so their agreement shows little, and RPBE has no dispersion, so it binds large fragments too weakly. A star marks what is adsorbed. Each fragment is alone in its cell on a clean face, where a film that grows is crowded and rough. Energies are electronic, with no zero-point energy unless they say so. The slab is Ni40Si40, with its lowest 32 atoms held, in a cell of 1.16 nm² by 22.5 Å, with a dipole correction. Its k-mesh is 2×2 shifted for structures and 3×3 shifted for energies, which are extrapolated from a Gaussian smearing of 0.2 eV. Each energy had a search for lower electronic states. rev-vdW-DF2's also tested for a magnet, and the other methods have spin only where it found one. Free molecules and solids were relaxed in rev-vdW-DF2 too, in cells and meshes of their own, and each method has one cutoff for them and the slab. Atoms count as bonded within 1.22 times the sum of their covalent radii plus 0.1 Å, and hollows of different stacking aren't told apart. Wavenumbers are with the slab held still, so by the reduced mass the stretch of a bond to one of its atoms is too low, by up to about half where that atom is much the lighter.", "search": "The learned potential PET-MAD relaxed 40 starts, which were made by docking it at random sites. It then tried 16 changes to the lowest. Another learned potential relaxed 96 more starts. DFT relaxed 2 of the proposed structures.", "known_errors": ["Against 9 binding energies of H, O and small molecules on Ru, Rh and Ir, derived from measurements, the mean absolute error was 0.33 eV (29% of the mean size) in rev-vdW-DF2, 0.49 (43%) in r²SCAN+rVV10, 0.33 (29%) in optB88-vdW and 0.29 (25%) in RPBE. In rev-vdW-DF2, all of them were too strong. RPBE's error is mostly that of NH₃ and two alkanes, which it binds too weakly or not at all. In rev-vdW-DF2, 7 differences between them of over 0.2 eV (0.61 on average) were 25% off, and 100% had the right sign. So rev-vdW-DF2 missed our pass mark (0.2 eV and 25%, with differences under 50% off and 85% right in sign). Trends between faces are barely tested. No measured case had a halogen, a precursor or a large ligand, or was on Mo or a compound.", "A random 75 early fragments were searched again, about three times as hard and from another seed. In rev-vdW-DF2 that found a state over 0.1 eV lower (3% of a mean formation energy) in 6 of them, by at most 0.8 eV. The larger ones among them had had about 50 to 65 starts on PET-MAD, where later ones have 112."], "first_starts_that_became_something_else_on_PET-MAD": {"HCO* + H*": 1}, "adsorption_energy_eV": {"reaction": "HCHO(g) → HCHO*", "rev-vdW-DF2": -2.37, "r²SCAN+rVV10": -2.76, "optB88-vdW": -2.38, "RPBE": -1.7, "range": "1.06 eV, 46% of their mean size (0.39 eV without RPBE)", "signs": "agree"}, "formation_energy_eV": {"reaction": "CH4(g) + H2O(g) → HCHO* + 2 H2(g)", "rev-vdW-DF2": -0.03, "r²SCAN+rVV10": -0.15, "optB88-vdW": -0.12, "RPBE": 0.67, "range": "0.82 eV, 338% of their mean size (0.12 eV without RPBE)", "signs": "differ, but only by RPBE's"}, "desorption": {"about": "Whole, by detailed balance with an ideal gas, assuming that every collision sticks with no barrier, on 15 sites a nm². It may react sooner. The adsorbate's atoms vibrate harmonically on a rigid slab, with imaginary modes and those under 50 cm⁻¹ raised to that, which understates the entropy of what is loosely bound.", "°C": [200, 300, 400], "rev-vdW-DF2_zero_point_change_on_adsorbing_eV": 0.11, "free_energy_of_adsorption_at_10_Pa_eV": {"rev-vdW-DF2": [-1.05, -0.79, -0.53], "r²SCAN+rVV10": [-1.44, -1.18, -0.92], "optB88-vdW": [-1.06, -0.8, -0.54], "RPBE": [-0.38, -0.12, 0.14]}, "log10_rate_constant_per_s": {"rev-vdW-DF2": [-7.0, -2.8, 0.1], "r²SCAN+rVV10": [-11.2, -6.3, -2.8], "optB88-vdW": [-7.1, -2.9, 0.1], "RPBE": [0.1, 3.1, 5.1], "range": [11.3, 9.4, 7.9], "range_without_RPBE": [4.2, 3.5, 2.9]}}, "in_rev-vdW-DF2": {"bonded": "C to 1 Si; O to 1 Si", "bonds_to_the_slab_Å": {"C1–Si(s)": [1.95], "O4–Si(s)": [1.68]}, "own_bonds_Å": {"C1–H2": 1.1, "C1–H3": 1.1, "C1–O4": 1.44}, "bader_charge_e": -1.4, "bader_charges_e": {"C1": -0.15, "H2": 0.02, "H3": 0.04, "O4": -1.31}, "work_function_eV": {"clean": 5.01, "with_it": 4.93}, "largest_move_of_a_slab_atom_Å": 0.19, "wavenumbers_cm-1": "116 131 292 499 569 706 934 1175 1213 1401 2904 2972", "structure_Å": "C1 0.00 0.00 1.72; H2 0.75 0.69 2.15; H3 -0.81 -0.12 2.45; O4 0.59 -1.30 1.51; Si(s) -0.76 0.78 0.10; Si(s) 1.34 -1.61 0.04"}, "run_times": ["a search for a fragment's poses with the learned potential PET-MAD (84 atoms): 226 s on 16 vCPUs (Intel Xeon).", "relaxations with a learned potential, and not DFT (84 atoms): 13 s on one shared H100.", "rev-vdW-DF2 relaxation of a slab, 3 runs (80 to 84 atoms): 40 to 432 s each on 16 vCPUs (AMD EPYC, Intel Xeon).", "rev-vdW-DF2 single point on a slab, with a search for lower electronic states, 3 runs (80 to 84 atoms): 25 to 288 s each on 16 vCPUs (AMD EPYC, Intel Xeon).", "r²SCAN+rVV10 single point on a slab, with a search for lower electronic states, 2 runs (80 to 84 atoms): 143 to 243 s each on 16 vCPUs (AMD EPYC, Intel Xeon).", "optB88-vdW single point on a slab, with a search for lower electronic states, 2 runs (80 to 84 atoms): 48 to 173 s each on 16 vCPUs (Intel Xeon).", "RPBE single point on a slab, with a search for lower electronic states, 2 runs (80 to 84 atoms): 28 to 36 s each on 16 vCPUs (AMD EPYC).", "rev-vdW-DF2 force constants of an adsorbate by finite differences in the DFT code (84 atoms): 448 s on 16 vCPUs (AMD EPYC)."]}